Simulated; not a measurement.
{"formula": "Sc2MgNb", "space_group": "P4/mmm", "property": "plasma frequency and Fermi velocity", "method": {"name": "r²SCAN", "program": "The DFT code and BoltzTraP2 26.3.1", "known_error": "In our tests on 28 metals, its plasma frequencies missed the measured ones by 13% in the median and were mostly too high, most of all in the magnets Fe and FeSn, at 1.7 and 2.6 times the measured."}, "notes": ["BoltzTraP2 interpolated the bands from 528 irreducible k-points. The sums over the Fermi surface are at 300 K, without spin–orbit coupling. The plasma frequency is Drude's, unscreened. All electrons are taken to have one mean free path λ, which isn't calculated. Correlations that make electrons heavier are left out."], "values": {"plasma_frequency_eV": 3.93, "rms_fermi_velocity_1e5_m_per_s": 3.48, "resistivity_times_mean_free_path_1e-16_ohm_m2": 11.9, "lowest_plasma_frequency_eV": 3.29, "highest_plasma_frequency_eV": 4.21, "resistivity_times_mean_free_path_along_best_axis_1e-16_ohm_m2": 10.7, "resistivity_times_mean_free_path_along_worst_axis_1e-16_ohm_m2": 15.5}, "structure": {"cell": {"a": 3.037, "c": 9.547}, "sites": [["Sc", "2g", 0, 0, 0.2701], ["Mg", "1c", 0.5, 0.5, 0], ["Nb", "1d", 0.5, 0.5, 0.5]], "relaxed_in": "r²SCAN", "starting_structure": "a calculated one from the Alexandria database"}, "ground_state": {"method": "r²SCAN", "program": "dft", "energy_above_hull_meV_per_atom": 78, "magnetic_order": "none"}, "notes_on_the_results": {"notes": ["The plasma frequency is 4.21 eV in the ab plane and 3.29 along c, with a root mean square of 3.93. On their own k-mesh, these sums have 1.08 states per eV and atom at the Fermi level.", "The resistivity times λ is 10.7 × 10⁻¹⁶ Ω m² in the ab plane and 15.5 along c, with a harmonic mean of 11.9."]}, "run_times": {"this_property": ["r²SCAN single point with band energies, 5 runs (4 atoms, 486 k-points): from 11 s (bands at 98 k-points) to 12 s (bands at 528 k-points) on 4 vCPUs (Intel Xeon), summing to 56 s.", "BoltzTraP2, band interpolation and Boltzmann transport, 3 runs (4 atoms): from 5 s (5 bands, 98 irreducible k-points) to 7 s (5 bands, 528 irreducible k-points) on 4 vCPUs (AMD EPYC), summing to 17 s.", "Together these used 4.9 vCPU-minutes."]}}